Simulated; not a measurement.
{"formula": "TmHg3", "space_group": "P6_3/mmc", "property": "Bader charges", "method": {"name": "r²SCAN, with Bader's analysis of the density", "program": "our DFT code", "known_error": "In our tests on ten compounds of lanthanides with 4f in the core, our DFT code's charge on the lanthanide was 0.03 to 0.08 e higher than VASP's, and no other element's differed by more."}, "notes": ["A Bader charge is not an oxidation state: in a salt it's usually smaller, and in an alloy it also counts how the atoms share the space.", "Our own script averages the atoms' charges, and gives any maximum of the density on a bond between two like atoms of a non-metal or metalloid to those atoms.", "Electrons between the atoms, as in an electride, count as an atom's unless the density has a maximum there.", "The values leave out spin–orbit coupling.", "The remaining notes are on the crystal's structure and ground state.", "Tm is calculated as trivalent, with its 4f electrons held in the core, so their moment and levels are left out. Its PAW file is pslibrary's, regenerated with an added f projector that was set by agreement with VASP.", "The ground state's values with spin–orbit coupling are our DFT code's without it, plus the changes that VASP finds in r²SCAN, since our DFT code can't add it with our PAW files that hold 4f electrons in the core."], "values": {"mean_charges_e": {"Tm": 1.67, "Hg": -0.56}, "mean_basin_volumes_Å3": {"Tm": 16.1, "Hg": 24.9}}, "structure": {"cell": {"a": 6.531, "c": 4.911}, "sites": [["Tm", "2c", "1/3", "2/3", 0.25], ["Hg", "6h", 0.8328, 0.6656, 0.25]], "relaxed_in": "r²SCAN", "starting_structure": "a calculated one from the Materials Project"}, "ground_state": {"method": "r²SCAN", "program": "our DFT code", "energy_above_hull_meV_per_atom": 0, "magnetic_order_without_4f_moments": "none"}, "run_times": {"this_property": ["Our DFT code, r²SCAN single point with Bader charges (8 atoms, 640 k-points): 22 s on 4 vCPUs (AMD EPYC)."]}}